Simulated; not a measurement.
{"material": "amorphous In₃₀Al₂₈Sn₂₄Zn₁₈ oxide", "family": "amorphous oxide semiconductors", "design": {"base": "In", "second": "Zn", "second_percent": 18, "third": "Al", "third_percent": 28, "fourth": "Sn", "fourth_percent": 24}, "nominal_atomic_percent": {"Al": 11.07, "In": 11.86, "O": 60.47, "Sn": 9.49, "Zn": 7.11}, "method": "One cell of this glass, which learned potentials quenched from the melt and DFT then relaxed. One cell's values scatter about the glass's. Springs kept the hot anions from pairing. So fast a quench leaves more disorder than a real glass has, and the composition may really crystallise or unmix. VASP then calculated the cells in r²SCAN+rVV10 at one k-point, without spin. A cell counts as relaxed if no force is over 0.15 eV/Å. A learned potential proposes how the ions follow a strain or a field, and directions in which it slides are pinned. That can leave one cell's modulus a fifth too high. The moduli are Voigt's averages, an upper bound. Neighbours are counted within 1.32 times the cation's usual distance to its three nearest anions, and their means are over the cations. The mean bond length averages each kind of bond's median. The formation energy is from the elements' crystals and molecules, whose runs had their own cutoff and k-meshes, with no correction. The electrons' responses are plain r²SCAN's. ε∞ is from our DFT code, by perturbation theory on a 3×3×3 mesh, with the cells as VASP had relaxed them. The ions' part of κ is VASP's, with Born charges from a finite field at one k-point. The spectrum is VASP's, of independent electrons on a 3×3×3 mesh, with the empty bands raised by HSE06's shift. Tauc's line is fitted where α is 30,000 to 200,000 per cm, and no gap is given where it ends well below the cells' lowest transitions. The index is at 633 nm, from our DFT code's ε∞, with that spectrum's dispersion.", "check_against_measurements": {"summary": "Against measurements on dense films and bulk glasses of oxides and oxynitrides, this method's mean error, and its root-mean-square error in a change, were: density 1% low and 5% (45 cases); Young's modulus 18% low and 21% (29 cases); index 1% high and 3% (34 cases); dielectric constant κ 3% low and 37% (76 cases); Tauc gap 13% low and 23% (31 cases, and 1 with no value). Over amorphous materials of all sorts, they were 1% high and 2% for 50 bond lengths, and 1% high and 13% for 53 coordination numbers. No formation energy or thermal conductivity was compared. Those cases had ε∞ from VASP's finite field at one k-point, so the index and κ with our DFT code's ε∞ haven't been compared with measurements.", "properties": {"density": {"bar": "met", "least_change_taken_as_resolved": "12%"}, "Young's modulus": {"bar": "missed, with an error in a change of 21% (23% among films), against a bar of 11% and 64% for predicting no change", "least_change_taken_as_resolved": "26%"}, "refractive index": {"bar": "missed, with an error in a change of 4.1% among films, against a bar of 3.5% and 19% for predicting no change", "least_change_taken_as_resolved": "7%"}, "dielectric constant κ": {"bar": "missed, with an error in a change of 37% (45% among films), against a bar of 15% and 90% for predicting no change", "least_change_taken_as_resolved": "57%"}, "mean bond length": {"bar": "missed, with an error in a change of 2.7% among films, against a bar of 2% and 22% for predicting no change", "least_change_taken_as_resolved": "4%"}, "mean coordination number": {"bar": "missed, with an error in a change of 13% (15% among films), against a bar of 10% and 69% for predicting no change", "least_change_taken_as_resolved": "17%"}}}, "atoms_in_the_cell": {"Al": 11, "In": 13, "O": 63, "Sn": 10, "Zn": 7}, "density_g_per_cm3": 5.835, "youngs_modulus_gpa": 109.61, "mean_coordination": 5.195, "mean_bond_length_angstrom": 2.039, "formation_energy_ev_per_atom": -2.106, "static_dielectric_constant": 14.902, "refractive_index": 2.039, "bulk_modulus_gpa": 114.411, "shear_modulus_gpa": 40.889, "electronic_dielectric_constant": 3.983, "hse06_gap_between_levels_at_gamma_ev": 2.438, "failures": [], "structure_from_the_learned_potential": {"cubic_cell_side_angstrom": 10.83, "positions_angstrom": {"Al": [[3.428, 9.744, 6.107], [7.834, 7.276, 8.199], [5.276, 7.293, 6.206], [4.23, 0.664, 2.559], [3.815, 5.143, 8.287], [3.439, 9.29, 0.884], [0.923, 0.773, 7.486], [6.072, 10.674, 4.977], [1.683, 9.765, 3.332], [1.878, 9.702, 8.89], [10.12, 8.807, 6.98]], "In": [[8.925, 1.964, 6.597], [6.469, 4.61, 6.265], [7.769, 8.005, 4.217], [1.053, 0.928, 0.655], [0.11, 4.637, 10.604], [9.37, 1.647, 9.757], [9.715, 10.626, 4.59], [4.509, 8.146, 3.326], [1.311, 3.656, 7.512], [3.946, 2.975, 10.551], [6.284, 5.149, 2.748], [9.642, 2.807, 2.19], [7.107, 10.189, 7.682]], "O": [[5.977, 2.605, 9.862], [7.542, 0.342, 5.823], [8.039, 1.279, 0.678], [7.186, 9.68, 0.355], [4.704, 9.826, 2.005], [8.76, 3.783, 9.819], [8.977, 8.091, 1.599], [5.863, 3.864, 4.291], [0.505, 4.335, 5.585], [0.424, 8.68, 2.862], [8.596, 4.118, 6.381], [2.512, 5.334, 7.025], [10.054, 10.392, 10.652], [10.592, 2.211, 7.991], [5.229, 2.918, 6.635], [1.313, 0.5, 9.329], [4.827, 4.897, 9.905], [1.823, 1.938, 6.393], [4.807, 1.367, 1.0], [7.273, 5.498, 8.357], [6.344, 8.144, 7.68], [0.243, 5.162, 8.641], [6.789, 6.529, 5.412], [1.446, 5.967, 3.218], [10.253, 0.737, 2.203], [0.701, 3.192, 2.929], [3.048, 9.359, 4.379], [3.195, 1.563, 3.727], [3.133, 9.287, 10.002], [6.406, 7.288, 2.602], [8.726, 9.0, 8.099], [10.059, 5.32, 1.44], [3.097, 6.61, 9.184], [4.789, 0.077, 6.2], [10.431, 10.62, 6.809], [4.283, 4.915, 1.8], [2.485, 2.569, 1.08], [0.941, 0.13, 4.34], [7.962, 1.217, 8.33], [7.828, 3.55, 2.561], [4.09, 6.678, 4.75], [3.189, 7.693, 1.6], [5.505, 0.028, 8.977], [8.099, 10.056, 3.325], [5.893, 8.916, 4.851], [5.005, 5.779, 7.18], [0.546, 8.506, 8.493], [8.398, 7.299, 9.915], [9.216, 6.332, 3.908], [0.759, 7.029, 5.939], [9.369, 8.723, 5.371], [3.041, 3.506, 8.742], [9.298, 6.782, 7.219], [10.675, 2.61, 0.262], [9.864, 1.922, 4.74], [2.008, 5.198, 0.528], [5.28, 7.634, 10.626], [2.23, 10.3, 7.264], [6.988, 5.534, 0.786], [5.705, 0.881, 3.623], [3.91, 8.278, 6.926], [2.3, 10.443, 1.736], [2.83, 4.011, 4.334]], "Sn": [[8.864, 10.252, 1.481], [6.306, 0.697, 10.7], [9.935, 5.733, 5.645], [10.551, 6.911, 2.488], [3.767, 6.278, 0.272], [1.248, 2.116, 4.496], [2.267, 5.86, 5.103], [6.857, 4.422, 9.995], [7.149, 7.597, 0.645], [2.344, 4.252, 2.324]], "Zn": [[9.732, 8.729, 9.784], [4.536, 8.209, 8.812], [6.801, 2.322, 3.415], [5.055, 1.432, 7.69], [1.392, 6.764, 8.008], [9.164, 4.816, 8.198], [4.276, 2.761, 4.937]]}}, "structure_relaxed_by_dft": {"cubic_cell_side_angstrom": 10.813, "positions_angstrom": {"Al": [[3.406, 9.729, 6.097], [7.823, 7.258, 8.174], [5.275, 7.29, 6.19], [4.205, 0.66, 2.543], [3.815, 5.138, 8.271], [3.44, 9.278, 0.884], [0.917, 0.778, 7.474], [6.044, 10.656, 4.965], [1.679, 9.761, 3.334], [1.863, 9.692, 8.882], [10.094, 8.802, 6.981]], "In": [[8.905, 1.957, 6.585], [6.458, 4.596, 6.264], [7.759, 7.994, 4.214], [1.066, 0.936, 0.661], [0.116, 4.626, 10.584], [9.367, 1.639, 9.742], [9.707, 10.612, 4.563], [4.509, 8.124, 3.315], [1.31, 3.654, 7.503], [3.942, 2.96, 10.526], [6.285, 5.141, 2.763], [9.624, 2.807, 2.189], [7.09, 10.171, 7.662]], "O": [[5.981, 2.596, 9.86], [7.515, 0.352, 5.804], [8.027, 1.273, 0.688], [7.176, 9.66, 0.344], [4.708, 9.8, 2.007], [8.75, 3.767, 9.81], [8.979, 8.08, 1.574], [5.854, 3.85, 4.298], [0.498, 4.317, 5.576], [0.412, 8.689, 2.851], [8.588, 4.111, 6.363], [2.514, 5.318, 7.012], [10.052, 10.368, 10.642], [10.571, 2.213, 7.975], [5.203, 2.92, 6.652], [1.307, 0.512, 9.32], [4.821, 4.885, 9.886], [1.821, 1.938, 6.386], [4.766, 1.324, 0.961], [7.269, 5.481, 8.333], [6.334, 8.128, 7.658], [0.242, 5.162, 8.624], [6.792, 6.511, 5.401], [1.445, 5.969, 3.214], [10.245, 0.734, 2.213], [0.698, 3.2, 2.92], [3.04, 9.335, 4.373], [3.184, 1.571, 3.712], [3.123, 9.28, 9.991], [6.41, 7.282, 2.599], [8.702, 8.988, 8.097], [10.037, 5.315, 1.429], [3.087, 6.601, 9.172], [4.756, 0.087, 6.176], [10.4, 10.616, 6.804], [4.284, 4.919, 1.811], [2.486, 2.572, 1.082], [0.948, 0.138, 4.35], [7.951, 1.2, 8.327], [7.811, 3.545, 2.559], [4.1, 6.664, 4.737], [3.176, 7.682, 1.591], [5.481, 0.015, 8.956], [8.081, 10.031, 3.314], [5.878, 8.892, 4.867], [5.002, 5.781, 7.169], [0.537, 8.496, 8.481], [8.384, 7.263, 9.891], [9.211, 6.327, 3.891], [0.769, 7.021, 5.921], [9.354, 8.718, 5.365], [3.04, 3.494, 8.727], [9.292, 6.786, 7.202], [10.665, 2.603, 0.266], [9.84, 1.929, 4.725], [2.003, 5.2, 0.53], [5.275, 7.622, 10.613], [2.211, 10.28, 7.255], [6.972, 5.521, 0.79], [5.684, 0.87, 3.603], [3.898, 8.265, 6.912], [2.318, 10.443, 1.75], [2.831, 4.012, 4.333]], "Sn": [[8.855, 10.238, 1.478], [6.301, 0.686, 10.674], [9.923, 5.728, 5.632], [10.543, 6.903, 2.472], [3.765, 6.266, 0.269], [1.238, 2.129, 4.492], [2.278, 5.859, 5.094], [6.853, 4.417, 9.979], [7.145, 7.579, 0.641], [2.349, 4.248, 2.325]], "Zn": [[9.719, 8.698, 9.78], [4.536, 8.204, 8.796], [6.792, 2.311, 3.43], [5.011, 1.42, 7.684], [1.397, 6.758, 7.991], [9.156, 4.801, 8.185], [4.268, 2.742, 4.943]]}}, "run_times": ["r²SCAN response to a field in our DFT code, 4 runs (96 to 104 atoms): 23 to 27 s each on one H100."]}